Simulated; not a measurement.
{"formula": "CrNi7As2Te2", "space_group": "I4/mmm", "property": "Bader charges", "method": {"name": "r²SCAN, with Bader's analysis of the density", "program": "our DFT code", "known_error": "In our tests on over 100 crystals, our DFT code's and VASP's mean charges of an element differed by 0.01 e in the median, and by about 0.3 e at most, in perchlorates, where our DFT code's match a calculation with all the electrons."}, "notes": ["Sites are numbered by element in the order of the structure's list, and are given only where an element's atoms differ by 0.05 e or more.", "A Bader charge is not an oxidation state: in a salt it's usually smaller, and in an alloy it also counts how the atoms share the space.", "Our own script averages the atoms' charges, and gives any maximum of the density on a bond between two like atoms of a non-metal or metalloid to those atoms.", "Electrons between the atoms, as in an electride, count as an atom's unless the density has a maximum there.", "The values leave out spin–orbit coupling.", "The remaining notes are on the crystal's structure and ground state.", "r²SCAN can give a metal moments that are too large, or that the real one lacks, and can choose the wrong order."], "structure": {"cell": {"a": 3.648, "c": 27.523}, "sites": [["Cr", "2a", 0, 0, 0], ["Ni", "2b", 0, 0, 0.5], ["Ni", "4e", 0, 0, 0.3009], ["Ni", "8g", 0, 0.5, 0.0626], ["As", "4e", 0, 0, 0.3856], ["Te", "4e", 0, 0, 0.2074]], "relaxed_in": "r²SCAN", "starting_structure": "a calculated one from the Alexandria database"}, "values": {"mean_charges_e": {"Cr": 0.85, "Ni": -0.08, "As": -0.14, "Te": 0.0}, "charges_of_unlike_sites_e": {"Ni1": -0.26, "Ni2": 0.08, "Ni3": -0.11}, "mean_basin_volumes_Å3": {"Cr": 10.1, "Ni": 12.2, "As": 19.8, "Te": 24.0}}, "ground_state": {"method": "r²SCAN", "program": "our DFT code", "energy_above_hull_meV_per_atom": 125, "magnetic_order": "ferromagnetic"}, "run_times": {"this_property": ["Our DFT code, r²SCAN single point with Bader charges (12 atoms, 484 k-points, spin-polarised): 92 s on 16 vCPUs (Intel Xeon)."]}}